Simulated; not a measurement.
{"formula": "ZrRh2", "space_group": "Pnma", "property": "optical response and colour of a metal", "method": {"name": "r²SCAN", "program": "dft", "known_error": "In our tests on 21 metals, its reflectance near 633 nm missed the measured one by 4 percentage points in the median, but by 19 to 28 in copper, TiN and AuAl₂, and in an earlier test by 38 in VN."}, "notes": ["The spectrum is that of independent particles, without local fields or spin–orbit coupling. The free electrons' damping isn't calculated, but taken as 0.1 eV. The transitions between bands are smeared by 0.1 eV, and their lifetimes, which would smooth peaks and dips, are left out.", "A reflectance is a flat surface's at normal incidence, and the colour is that of its mirror reflection in daylight. They and ε are means over polarisations. The film is free-standing and has that mean ε, and the sunlight is AM1.5G. The sphere is far smaller than the wavelength, and a value for a range is a mean over photon energy.", "The lowest plasmon is taken as the first energy at which ε₁ rises through zero with an ε₂ under 2, or under 5 if that zero is sharp. The strongest peak of energy loss can lie far higher. Over 8 eV ε₁ often grazes zero, so the plasmon can be many eV wide, and another zero could have counted. Its energy hasn't been tested against measurement."], "values": {"unscreened_plasma_energy_of_free_electrons_eV": 2.47, "least_unscreened_plasma_energy_over_polarisations_eV": 2.16, "polarisation_of_plasmon_and_onset": "along a", "lowest_plasmon_eV": 10.33, "interband_onset_eV": null, "reflectance_percent": {"450 nm": 52, "550 nm": 53, "633 nm": 56, "650 nm": 56}, "permittivity_at_633_nm": {"ε1": 2.2, "ε2": 25}, "interband_ε2": {"0.5 eV": 73, "0.75 eV": 58, "1 eV": 43, "1.25 eV": 40, "1.5 eV": 33, "2 eV": 24, "3 eV": 20, "5 eV": 15}, "colour_CIELAB": {"L*": 78, "a*": 2, "b*": 1, "C*": 3}, "sunlight_absorbed_by_an_opaque_piece_percent": 42, "daylight_through_a_10_nm_film_percent": 20, "width_of_hyperbolic_range_eV": 0.0, "absorption_of_a_small_sphere_in_water_um2_per_um3": {"400 to 700 nm": 11, "700 to 1350 nm": 3.9}, "mean_interband_ε2_from_800_to_2500_nm": 48}, "structure": {"cell": {"a": 5.492, "b": 4.304, "c": 8.16}, "sites": [["Zr", "4c", 0.1859, 0.25, 0.107], ["Rh", "4c", 0.0498, 0.25, 0.7733], ["Rh", "4c", 0.1705, 0.25, 0.4369]], "relaxed_in": "r²SCAN", "starting_structure": "a calculated one from the Open Quantum Materials Database"}, "ground_state": {"method": "r²SCAN", "program": "dft", "energy_above_hull_meV_per_atom": 22, "magnetic_order": "none"}, "notes_on_the_results": {"notes": ["The free electrons' plasma energy is 2.47 eV (2.8 along a, 2.2 along b and 2.4 along c). The plasmon is given for light polarised along a, where the crystal conducts best. That polarisation's ε₁ first rises through zero at 0.55 eV, but with an ε₂ of 71 that is too damped to count as a plasmon. The lowest zero that is sharp, or has little loss, is the plasmon at 10.33 eV.", "For light polarised along a, the ε₂ of the transitions between bands is already over 1 at 0.3 eV, the lowest energy that is looked at, so no onset is given. A clear window, in which it stays under 1 just above the plasmon, is looked for only where the plasmon lies under 5 eV.", "At 633 nm, by axis, ε is 3.6 + 25i along a, 6.1 + 22i along b and −3.0 + 27i along c. Depending on the polarisation, it reflects 55% along a, 52% along b and 60% along c, a contrast of 9 points by the unrounded values.", "The absorption of a small sphere of it in water has no strong, clear peak between 0.5 and 5 eV, but rises to 34 μm² per μm³ by 5 eV. The sphere's plasmon needs ε₁ near −3.5 and a small ε₂.", "From 1.83 eV to 2.35 eV, ε₁ is negative for one polarisation and positive for another, and that is the widest of several such stretches. But to count as hyperbolic it has to be larger in size than ε₂ in both, and no such range is 0.05 eV wide. Within that stretch it comes nearest at 2.04 eV, where ε is 3.5 + 24i along a, 7.8 + 21i along b and −3.1 + 24i along c."]}, "run_times": {"this_property": ["r²SCAN single point with independent-particle optics (12 atoms, 320 k-points, 160-point k-mesh for the optics, 211 bands, k·p interpolation between the k-points): 2.6 min on 4 vCPUs (AMD EPYC)."]}}